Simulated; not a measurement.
{"formula": "FeNi2", "space_group": "C2/m", "property": "plasma frequency and Fermi velocity", "method": {"name": "r²SCAN", "program": "The DFT code and BoltzTraP2 26.3.1", "known_error": "In our tests on 28 metals, its plasma frequencies missed the measured ones by 13% in the median and were mostly too high, most of all in the magnets Fe and FeSn, at 1.7 and 2.6 times the measured."}, "notes": ["BoltzTraP2 interpolated the bands from 6644 irreducible k-points. The sums over the Fermi surface are at 300 K, without spin–orbit coupling. The plasma frequency is Drude's, unscreened. All electrons are taken to have one mean free path λ, which isn't calculated. Correlations that make electrons heavier are left out.", "These are the figures of the magnetic order that is given, and can change much with that order.", "The remaining notes are on the crystal's structure and ground state.", "r²SCAN puts the magnetic metals Cr, Fe and Co too low in energy beside many of their compounds, so one that has been made can seem unstable, most of all where that element is among its competing phases.", "r²SCAN can give a metal moments that are too large, or that the real one lacks, and can choose the wrong order."], "structure": {"cell": {"a": 7.839, "b": 3.545, "c": 4.971, "beta": 106.89}, "sites": [["Fe", "4i", 0.3406, 0, 0.1814], ["Ni", "2a", 0, 0, 0], ["Ni", "2c", 0, 0, 0.5], ["Ni", "4i", 0.3319, 0, 0.6742]], "relaxed_in": "r²SCAN", "starting_structure": "a calculated one from the Alexandria database"}, "values": {"plasma_frequency_eV": 6.22, "rms_fermi_velocity_1e5_m_per_s": 5.16, "resistivity_times_mean_free_path_1e-16_ohm_m2": 9.69, "lowest_plasma_frequency_eV": 6.16, "highest_plasma_frequency_eV": 6.3, "resistivity_times_mean_free_path_along_best_axis_1e-16_ohm_m2": 8.8, "resistivity_times_mean_free_path_along_worst_axis_1e-16_ohm_m2": 10.8, "spin_polarisation_of_current_percent": 83}, "ground_state": {"method": "r²SCAN", "program": "dft", "energy_above_hull_meV_per_atom": 23, "magnetic_order": "ferromagnetic"}, "notes_on_the_results": {"notes": ["The plasma frequency is 6.30 eV at 4° from c, 6.20 along b and 6.16 at 4° from the normal to the bc plane, with a root mean square of 6.22.", "The resistivity times λ is 8.80 × 10⁻¹⁶ Ω m² along b, 9.63 at 2° from c and 10.8 at 2° from the normal to the bc plane, with a harmonic mean of 9.69.", "The mean plasma frequency is 5.95 eV for the majority spin and 1.82 eV for the minority spin, which add in squares. In these sums the two spins have 0.14 and 0.48 states per eV and atom, with root-mean-square velocities of 10.5 and 1.71 × 10⁵ m/s. With one relaxation time, the current's spin polarisation is 83%, in favour of the majority spin.", "The remaining notes are on the crystal's structure and ground state.", "Another structure of this formula, one from Alexandria in space group I4_1/amd, lies 8 meV per atom below the crystal."]}, "run_times": {"this_property": ["r²SCAN single point with band energies, 22 runs (6 atoms, 1,470 k-points, spin-polarised): from 15 s (bands at 586 k-points) to 30 s (bands at 449 k-points) on 16 vCPUs (AMD EPYC), summing to 8.7 min.", "BoltzTraP2, band interpolation and Boltzmann transport, 3 runs (6 atoms): from 28 s (11 bands, 897 irreducible k-points) to 70 s (11 bands, 2,341 irreducible k-points) on 4 vCPUs (AMD EPYC), summing to 2.1 min.", "BoltzTraP2, band interpolation and Boltzmann transport (6 atoms, 11 bands, 6,644 irreducible k-points): 2.1 min on 32 vCPUs (Intel Xeon).", "Together these used 3.6 vCPU-hours."]}}